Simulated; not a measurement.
{"formula": "Sc3CoGe3", "space_group": "C2/m", "property": "electric field gradients and quadrupole couplings", "method": {"name": "r²SCAN", "program": "dft", "known_error": "In our tests on 74 crystals, none a known magnet or with a U, 83 quadrupole couplings lay typically 10% from the measured ones, but small ones can be far off, and in four salts with nearly degenerate d orbitals Fe's Mössbauer splittings were mostly 1.6 to 3 times too large."}, "notes": ["The gradients are for atoms at rest. Vzz is the tensor's principal value of largest size. A coupling is the size of eQVzz/h, for the isotope's tabulated quadrupole moment Q (Stone, IAEA, INDC(NDS)-0833, 2021). A site's number counts its element's sites in the structure's order.", "The gradients are those of the magnetic state, whose order, uneven filling of the orbitals or slight distortion can give a site a gradient or an asymmetry that the structure's symmetry forbids. Where it makes a site's atoms differ, the largest is given. An NQR line leaves out the hyperfine field of that order, which would split it.", "The remaining notes are on the crystal's structure and ground state.", "r²SCAN puts the magnetic metals Cr, Fe and Co too low in energy beside many of their compounds, so one that has been made can seem unstable, most of all where that element is among its competing phases.", "r²SCAN can give a metal moments that are too large, or that the real one lacks, and can choose the wrong order."], "caution": "Some of these results are doubtful; see the notes after them.", "values": {"sites": {"Sc1": {"Vzz_1e21_V_per_m2": -0.44, "asymmetry": 0.46, "Vzz_axis": "along a (towards a neighbouring Co)", "isotope": "45Sc", "quadrupole_coupling_size_MHz": 2.36, "highest_NQR_line_MHz": 0.494}, "Sc2": {"Vzz_1e21_V_per_m2": 1.05, "asymmetry": 0.58, "Vzz_axis": "along b", "isotope": "45Sc", "quadrupole_coupling_size_MHz": 5.56, "highest_NQR_line_MHz": 1.15}, "Sc3": {"Vzz_1e21_V_per_m2": -1.33, "asymmetry": 0.01, "Vzz_axis": "towards a neighbouring Ge", "isotope": "45Sc", "quadrupole_coupling_size_MHz": 7.05, "highest_NQR_line_MHz": 1.51}, "Co": {"Vzz_1e21_V_per_m2": 4.4, "asymmetry": 0.96, "isotope": "59Co", "quadrupole_coupling_size_MHz": 44.6, "highest_NQR_line_MHz": 8.61}, "Ge1": {"Vzz_1e21_V_per_m2": 7.7, "asymmetry": 0.97, "isotope": "73Ge", "quadrupole_coupling_size_MHz": 36.5, "highest_NQR_line_MHz": 5.59}, "Ge2": {"Vzz_1e21_V_per_m2": -8.08, "asymmetry": 0.31, "isotope": "73Ge", "quadrupole_coupling_size_MHz": 38.3, "highest_NQR_line_MHz": 6.33}, "Ge3": {"Vzz_1e21_V_per_m2": 9.48, "asymmetry": 0.17, "isotope": "73Ge", "quadrupole_coupling_size_MHz": 45.0, "highest_NQR_line_MHz": 7.47}}}, "structure": {"cell": {"a": 10.014, "b": 4.027, "c": 13.005, "beta": 110.21}, "sites": [["Sc", "4i", 0.0295, 0, 0.3823], ["Sc", "4i", 0.0956, 0, 0.9194], ["Sc", "4i", 0.2416, 0, 0.227], ["Co", "4i", 0.256, 0, 0.5886], ["Ge", "4i", 0.3634, 0, 0.4499], ["Ge", "4i", 0.3702, 0, 0.9242], ["Ge", "4i", 0.4609, 0, 0.7592]], "relaxed_in": "r²SCAN", "starting_structure": "a calculated one from the Alexandria database"}, "ground_state": {"method": "r²SCAN", "program": "dft", "energy_above_hull_meV_per_atom": 4, "magnetic_order": "antiferromagnetic", "kind_of_order_is_decided_in_this_method": false}, "notes_on_the_results": {"notes": ["At Co, Ge1, Ge2 and Ge3, a coarser mesh of k-points may change the gradient by up to a quarter, or by 0.04 × 10²¹ V/m² where it is small.", "Where the asymmetry is near 1, Vzz's sign and axis say little.", "The remaining notes are on the crystal's structure and ground state.", "The magnetic order is undecided, since the lowest states are too close to rank with confidence."]}, "run_times": {"this_property": ["r²SCAN single point with electric field gradients, 2 runs (28 atoms, spin-polarised): 1.7 min (120 k-points) and 2.5 min (240 k-points) on 16 vCPUs (AMD EPYC)."]}}